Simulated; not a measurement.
{"material": "amorphous SiO₂/largely crystalline HfO₂ with an oxide layer of 50% Ga and 50% Tc", "family": "dipole layers between amorphous silica and largely crystalline hafnia", "design": {"dopant": "Ga", "codopant": "Tc", "share": 50}, "added_cations_1e14_per_cm2": {"Ga": 3.63, "Tc": 3.63}, "method": "Learned potentials made this structure. NEP89 quenched the two films, and PET-MAD relaxed them, and then, with every mass set to 25 u, melted the middle of the stack at 5000 K, held it at 3200 K for 4.5 ps, cooled it to 1400 K in 9 ps and then to 100 K, and relaxed it. r²SCAN at 500 eV (PAW, Γ point, dipole correction) then relaxed it for up to 12 steps, towards 0.12 eV/Å. Atoms tagged 0 stayed where the potentials put them, and those tagged 2 moved as one body. The undoped stacks' and crystalline oxides' values were calculated beforehand in the DFT code, with the same PAW files. A threshold shift is the vacuum step of a blank, which is the same stack with a layer of HfO₂, less this stack's. In trials with Tc alone, no chain of bonds joined the silica to the hafnia in 8 of 11 cells. The shift of such a cell is that of two separate faces with the oxide between them, and not of a bonded gate stack.", "check_against_measurements": "This method missed its check: for six elements, differences between mean shifts were 0.32 V off, where 0.25 was allowed and predicting no change gives 0.44. That supports a large change's direction, and not its size. The other quantities are unchecked. No measured shift was compared for Ga. No measured shift was compared for Tc.", "limits": "There is no silicon channel, gate metal or fixed charge, and the layer was put at the interface by hand. The potentials have no explicit long-range electrostatics. PET-MAD's energies favour large dipoles more than r²SCAN's do, so it probably exaggerates differences between layers. The slab's free faces can set its gap. The melt's height is fixed by an assumed volume for each oxide, which the added thickness mostly repeats.", "note": "This is one small glass. Its step scatters from glass to glass by 0.6 to 1.2 V, depending on the layer, so only the mean of many is a prediction. A state's shares are as the DFT code divides it among the atoms, and another division would give other shares.", "zero_of_the_shifts": "The blank only adds HfO₂ to HfO₂, which should shift nothing, yet its vacuum step lies 0.26 ± 0.05 V from that of the stack with no layer, for an unknown cause. So the zero of these shifts is unsure by about that much, and those from the blank were mostly more negative than the measured ones. This layer's mean shift is negative from the blank and positive from the stack with no layer, so the calculation doesn't show which way it moves a threshold.", "threshold_shift_of_all_cells_V": {"mean": -0.066, "standard_error": 0.079, "cells": 108, "mean_from_the_stack_with_no_layer": 0.228}, "r2SCAN": {"vacuum_step_hafnia_less_silica_eV": 0.612, "slab_gap_eV": 1.095, "highest_filled_state_shares": {"Si": 0.0, "O": 0.94, "Hf": 0.06, "Tc": 0.0, "Ga": 0.0}, "lowest_empty_state_shares": {"Si": 0.0, "O": 0.48, "Hf": 0.02, "Tc": 0.49, "Ga": 0.0}, "threshold_shift_V": -1.008, "largest_force_left_eV_per_angstrom": 0.127, "dopants": {"Ga": {"effective_coordination_number": 4.13, "oxygen_bond_angstrom": 1.871, "share_of_its_oxygens_on_Si": 0.19, "share_of_its_oxygens_on_Hf": 0.62}, "Tc": {"effective_coordination_number": 4.09, "oxygen_bond_angstrom": 1.741, "share_of_its_oxygens_on_Si": 0.17, "share_of_its_oxygens_on_Hf": 0.39}}, "Si_O_Si_bridges": 41, "oxygens_on_one_Si": 14, "O_O_bonds": 0}, "structure_from_the_learned_potentials": {"cell_angstrom": [10.5, 10.5, 31.0], "elements": "Si O O Si Si Si Si O O Si Si O Si O O O O O O Si O O Si O O O O Si O Si O Si O O O O O O Si O O O Si O Si O Si Si O Si O Si Si O O Si O O O O O O O Si O Si O O O O O O O O O O Hf O O O O O O Hf Hf O Hf Hf Hf Hf O Hf O O Hf Hf Hf O O O O O O Hf Hf O O O O O O O Hf O O Hf O O O O O Hf O Hf O O O O O O O Hf O Hf O Hf Hf O O O Hf O Hf Hf O O O O O O O Tc Ga O O O O O Tc O O Ga O O O Tc O Ga O Tc Ga O", "tags": "1110011111001010100011011001101010001010101110000111001010011011011101011112112112111111121112112111212211211121221112212111221212211211211122111111111111111111111111111111", "positions_angstrom": [[0.737, 0.139, 13.173], [4.291, 5.891, 12.068], [4.043, 8.436, 12.337], [3.596, 3.694, 6.555], [5.059, 10.08, 8.375], [8.732, 4.09, 11.679], [9.592, 8.233, 12.712], [1.866, 9.942, 14.134], [5.528, 8.278, 17.115], [4.928, 7.145, 12.846], [6.963, 6.134, 8.143], [6.933, 4.547, 8.433], [1.945, 8.804, 15.331], [4.485, 0.013, 5.165], [2.21, 4.74, 13.176], [4.47, 0.942, 7.679], [0.366, 1.174, 19.17], [0.477, 1.61, 7.822], [4.698, 9.013, 7.227], [1.615, 8.083, 7.014], [1.898, 5.694, 10.806], [10.289, 5.916, 9.26], [4.222, 6.594, 6.508], [1.161, 1.23, 12.016], [7.74, 3.242, 10.732], [10.227, 4.294, 7.164], [6.672, 10.283, 8.542], [3.936, 9.618, 11.262], [3.529, 4.037, 15.561], [5.058, 1.201, 6.162], [8.778, 3.509, 13.149], [3.952, 9.093, 5.764], [0.226, 0.27, 9.724], [4.401, 7.62, 5.227], [2.312, 8.982, 5.805], [0.42, 6.954, 6.942], [10.261, 4.091, 11.112], [8.428, 6.353, 7.44], [3.918, 2.909, 9.546], [5.656, 6.439, 7.25], [0.092, 9.42, 12.341], [4.059, 3.789, 8.103], [1.607, 0.725, 10.502], [2.799, 1.649, 9.75], [7.003, 3.156, 9.31], [4.502, 2.638, 5.711], [7.608, 0.792, 7.643], [0.862, 3.185, 7.639], [8.03, 2.126, 8.514], [7.502, 6.97, 11.12], [5.913, 1.917, 14.404], [0.715, 4.878, 10.086], [9.959, 5.845, 7.681], [2.048, 3.235, 6.539], [8.667, 8.064, 11.4], [10.395, 0.1, 8.076], [6.982, 6.942, 9.571], [1.39, 3.783, 9.066], [3.802, 5.15, 5.907], [4.644, 9.503, 9.814], [2.405, 9.86, 10.897], [8.996, 0.065, 7.214], [8.095, 5.566, 11.607], [3.006, 4.985, 11.783], [0.916, 9.347, 7.815], [9.604, 2.215, 19.195], [5.526, 2.508, 9.638], [6.355, 7.419, 12.151], [6.688, 1.162, 6.327], [4.672, 0.434, 12.008], [2.917, 7.122, 7.423], [0.374, 8.566, 15.826], [3.408, 0.691, 19.069], [1.489, 3.654, 21.183], [9.166, 7.812, 22.138], [6.8, 0.393, 25.835], [10.256, 9.759, 19.608], [3.482, 8.458, 19.349], [8.73, 6.169, 24.195], [6.58, 3.333, 17.309], [8.156, 1.533, 18.965], [9.994, 4.129, 23.454], [10.003, 0.241, 16.771], [2.471, 1.918, 20.224], [0.902, 5.836, 14.373], [6.298, 6.214, 22.882], [9.965, 4.972, 19.822], [6.886, 5.531, 21.08], [0.186, 2.513, 22.451], [5.328, 5.969, 24.705], [0.583, 6.2, 20.932], [5.643, 2.292, 22.703], [5.888, 9.462, 19.397], [3.641, 9.561, 24.663], [7.279, 10.206, 20.816], [10.332, 6.117, 22.86], [7.667, 7.747, 23.489], [3.928, 10.365, 21.933], [9.613, 2.929, 20.683], [4.682, 3.875, 18.984], [6.713, 4.971, 25.679], [3.838, 2.559, 21.596], [0.433, 7.67, 23.959], [5.56, 10.012, 24.645], [4.56, 8.792, 21.038], [6.147, 3.755, 21.216], [7.474, 2.836, 23.745], [6.477, 8.67, 21.877], [1.512, 5.812, 18.573], [3.271, 7.682, 22.072], [2.052, 2.632, 23.58], [6.184, 6.779, 19.746], [2.805, 0.704, 23.407], [6.126, 8.04, 24.815], [10.13, 0.838, 14.184], [7.063, 7.825, 18.348], [0.7, 3.575, 14.804], [6.446, 0.425, 23.028], [4.686, 4.256, 23.682], [8.57, 8.432, 16.793], [3.574, 6.701, 25.207], [2.903, 4.168, 22.682], [6.193, 1.37, 20.755], [4.348, 9.92, 17.838], [8.609, 9.427, 24.106], [9.953, 0.961, 23.55], [2.282, 1.716, 16.112], [8.965, 2.556, 25.784], [7.706, 0.258, 15.545], [1.901, 5.795, 23.172], [4.521, 1.447, 24.231], [8.227, 4.57, 17.19], [8.803, 5.391, 21.409], [8.243, 1.085, 24.666], [0.884, 8.915, 20.984], [10.246, 9.45, 22.86], [8.367, 4.212, 24.88], [1.449, 1.011, 21.675], [9.226, 10.487, 21.262], [5.576, 0.83, 17.185], [2.524, 7.828, 23.963], [1.519, 9.759, 23.711], [6.432, 2.807, 19.331], [1.88, 7.403, 19.968], [8.435, 2.906, 15.839], [9.105, 6.261, 18.425], [2.299, 3.395, 18.568], [5.729, 9.653, 14.226], [8.388, 9.056, 19.341], [5.039, 6.865, 14.416], [9.879, 3.523, 18.231], [3.237, 4.888, 18.65], [10.261, 7.212, 17.187], [2.198, 7.249, 14.838], [3.603, 3.768, 10.886], [10.117, 5.776, 16.001], [2.994, 9.288, 16.443], [3.14, 2.115, 13.617], [5.94, 0.535, 13.318], [7.433, 0.46, 12.575], [8.847, 8.817, 14.076], [9.591, 2.607, 14.466], [7.713, 4.393, 19.269], [3.364, 5.679, 20.244], [3.935, 5.844, 17.331], [2.45, 2.898, 14.934], [0.602, 8.246, 18.521], [5.283, 6.709, 16.174], [10.31, 6.837, 13.116], [9.148, 9.753, 15.702], [6.76, 1.851, 16.209], [6.914, 6.109, 16.869]]}, "structure_after_r2SCAN": {"cell_angstrom": [10.5, 10.5, 31.0], "elements": "Si O O Si Si Si Si O O Si Si O Si O O O O O O Si O O Si O O O O Si O Si O Si O O O O O O Si O O O Si O Si O Si Si O Si O Si Si O O Si O O O O O O O Si O Si O O O O O O O O O O Hf O O O O O O Hf Hf O Hf Hf Hf Hf O Hf O O Hf Hf Hf O O O O O O Hf Hf O O O O O O O Hf O O Hf O O O O O Hf O Hf O O O O O O O Hf O Hf O Hf Hf O O O Hf O Hf Hf O O O O O O O Tc Ga O O O O O Tc O O Ga O O O Tc O Ga O Tc Ga O", "tags": "1110011111001010100011011001101010001010101110000111001010011011011101011112112112111111121112112111212211211121221112212111221212211211211122111111111111111111111111111111", "positions_angstrom": [[0.79, 0.362, 13.035], [4.435, 6.018, 11.784], [4.032, 8.523, 12.278], [3.596, 3.694, 6.555], [5.059, 10.08, 8.375], [8.746, 4.216, 11.644], [9.628, 8.439, 12.552], [2.0, 10.156, 13.865], [5.49, 8.668, 16.828], [4.986, 7.253, 12.662], [6.963, 6.134, 8.143], [6.933, 4.547, 8.433], [1.963, 9.108, 15.132], [4.485, 0.013, 5.165], [2.404, 4.988, 13.108], [4.47, 0.942, 7.679], [0.379, 1.637, 18.872], [0.477, 1.61, 7.822], [4.698, 9.013, 7.227], [1.615, 8.083, 7.014], [1.978, 5.744, 10.693], [10.294, 5.925, 9.252], [4.222, 6.594, 6.508], [1.216, 1.442, 11.882], [7.79, 3.342, 10.691], [10.227, 4.294, 7.164], [6.672, 10.283, 8.542], [3.896, 9.711, 11.226], [3.481, 4.223, 15.627], [5.058, 1.201, 6.162], [8.725, 3.614, 13.102], [3.952, 9.093, 5.764], [0.209, 0.302, 9.707], [4.401, 7.62, 5.227], [2.312, 8.982, 5.805], [0.42, 6.954, 6.942], [10.307, 4.21, 11.162], [8.428, 6.353, 7.44], [3.95, 2.921, 9.532], [5.656, 6.439, 7.25], [0.071, 9.68, 12.221], [4.059, 3.789, 8.103], [1.611, 0.807, 10.415], [2.826, 1.68, 9.664], [7.022, 3.169, 9.301], [4.502, 2.638, 5.711], [7.608, 0.792, 7.643], [0.862, 3.185, 7.639], [8.03, 2.126, 8.514], [7.557, 7.099, 11.04], [5.994, 2.161, 14.125], [0.753, 4.915, 10.071], [9.959, 5.845, 7.681], [2.048, 3.235, 6.539], [8.739, 8.188, 11.223], [10.395, 0.1, 8.076], [6.981, 6.992, 9.524], [1.39, 3.783, 9.066], [3.802, 5.15, 5.907], [4.629, 9.526, 9.806], [2.37, 9.932, 10.842], [8.996, 0.065, 7.214], [8.116, 5.697, 11.581], [3.126, 5.098, 11.664], [0.916, 9.347, 7.815], [9.584, 2.625, 18.886], [5.555, 2.514, 9.641], [6.419, 7.634, 12.04], [6.688, 1.162, 6.327], [4.591, 0.567, 11.935], [2.917, 7.122, 7.423], [0.351, 8.936, 15.512], [3.421, 1.206, 18.702], [1.348, 4.124, 20.788], [9.118, 8.245, 21.782], [6.753, 0.832, 25.482], [10.178, 10.201, 19.147], [3.468, 8.921, 19.045], [8.683, 6.609, 23.842], [6.555, 3.755, 16.972], [8.152, 1.934, 18.599], [9.947, 4.568, 23.101], [9.797, 0.248, 16.883], [2.391, 2.352, 19.871], [1.006, 6.084, 14.179], [6.26, 6.636, 22.526], [10.021, 5.306, 19.623], [6.87, 5.917, 20.766], [0.124, 2.94, 22.14], [5.28, 6.409, 24.352], [0.556, 6.684, 20.604], [5.59, 2.728, 22.352], [5.853, 9.885, 19.1], [3.593, 10.0, 24.31], [7.256, 10.644, 20.504], [10.29, 6.557, 22.537], [7.619, 8.187, 23.136], [3.918, 10.796, 21.588], [9.507, 3.293, 20.39], [4.649, 4.267, 18.597], [6.665, 5.41, 25.326], [3.758, 3.012, 21.232], [0.385, 8.11, 23.606], [5.513, 10.451, 24.292], [4.555, 9.2, 20.734], [6.032, 4.194, 20.834], [7.427, 3.275, 23.392], [6.452, 9.11, 21.564], [1.491, 6.32, 18.176], [3.169, 8.121, 21.673], [2.005, 3.072, 23.227], [6.082, 7.195, 19.51], [2.757, 1.144, 23.054], [6.078, 8.479, 24.462], [10.285, 1.056, 14.133], [6.978, 8.218, 18.108], [0.749, 3.818, 14.604], [6.398, 0.864, 22.675], [4.639, 4.696, 23.329], [8.294, 8.702, 16.422], [3.526, 7.14, 24.854], [2.862, 4.608, 22.338], [6.194, 1.812, 20.417], [4.338, 10.337, 17.571], [8.562, 9.866, 23.753], [9.906, 1.4, 23.197], [2.128, 1.911, 16.071], [8.918, 2.996, 25.431], [7.873, 0.605, 15.178], [1.854, 6.235, 22.82], [4.473, 1.886, 23.878], [8.259, 4.977, 16.942], [8.79, 5.778, 21.108], [8.195, 1.524, 24.313], [0.827, 9.414, 20.595], [10.206, 9.894, 22.488], [8.319, 4.651, 24.527], [1.421, 1.464, 21.351], [9.201, 10.927, 20.869], [5.662, 1.184, 16.885], [2.476, 8.268, 23.61], [1.472, 10.199, 23.358], [6.425, 3.211, 18.984], [1.853, 7.907, 19.71], [8.532, 3.172, 15.741], [9.181, 6.588, 18.158], [2.225, 3.868, 18.222], [5.721, 9.882, 14.15], [8.331, 9.447, 18.997], [5.05, 6.908, 14.208], [9.906, 3.944, 17.968], [3.245, 5.283, 18.333], [10.636, 7.23, 17.118], [2.22, 7.519, 14.771], [3.64, 3.781, 10.87], [10.182, 6.056, 15.748], [2.958, 9.661, 16.244], [3.212, 2.313, 13.649], [5.937, 0.706, 13.163], [7.365, 0.523, 12.323], [8.816, 8.986, 13.873], [9.66, 2.792, 14.379], [7.688, 4.787, 18.965], [3.291, 6.038, 19.922], [3.898, 6.324, 17.067], [2.441, 3.09, 14.924], [0.62, 8.676, 18.188], [5.293, 7.062, 15.952], [10.44, 7.078, 12.916], [9.101, 9.915, 15.531], [6.858, 2.209, 15.974], [6.902, 6.484, 16.685]]}, "run_times": ["melt and quench of 2 cells with the learned potential PET-MAD, 64 runs (172 atoms): 3,094 to 6,171 s each on 4 vCPUs (AMD EPYC, Intel Xeon).", "r²SCAN relaxation, 128 runs (172 atoms): 133 to 1,219 s each on 16 vCPUs (AMD EPYC, Intel Xeon).", "HSE06 single point, 4 runs (172 atoms): 680 to 1,584 s each on 16 vCPUs (AMD EPYC, Intel Xeon)."]}